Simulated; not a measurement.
{"formula": "Mg6ZnFeO8", "space_group": "P4/mmm", "property": "orbital make-up of the electronic states", "method": {"name": "r²SCAN+U (U = 2.5 eV on Fe), with Löwdin's projections of the states", "program": "our DFT code", "known_error": "In our tests on eleven compounds of Cr to Ni, VASP's U, which acts on other orbitals than our DFT code's, gave the d states 1 to 9 points more of the valence edge, in one made the lowest empty state another band's, and moved the d states' centre up by up to 0.4 eV and the anion's p down by up to 0.6 in the five where those were compared, while another choice of orbitals often changes a share by 10 to 60% of itself."}, "notes": ["Our DFT code projects the states on free atoms' orbitals, made orthogonal by Löwdin's method, and our own script averages over energy, so counts and shares are approximate.", "A shell's centre is the mean energy of the middle 80% of its filled states, over all its element's atoms, and its marks are the means around their 10% and 90% points. Its count includes its share of the bonds, so a formally empty shell has one too.", "What a shell has below the lowest energy that is counted, as in the 2s bands of N, O and F, is left out, so its count can be short.", "In our tests against measurement (in arXiv:1505.05245 and arXiv:2007.11150), r²SCAN put the d states of Zn and Cd 1.6 to 3.2 eV too high.", "Energies are from the valence-band top, and states are counted down to −12 eV, or −17 for Zn 3d. A shell may have gaps between its marks, so its centre is a mean and needn't be a level. Weight in a distant band can pull a mark far out, and the centre too.", "The U lowers the filled states of the shell that it acts on and raises the empty ones, so these figures depend on its size.", "The shares of the highest filled and the lowest empty state are means over any states that are degenerate with them. Those within 0.3 eV can differ, since a flatter band nearby can outweigh that state.", "The remaining notes are on the crystal's structure and ground state.", "In our tests on oxides, the gap in r²SCAN with a U missed measured ones by 0.5 eV on average, and was about as often too wide as too narrow.", "r²SCAN+U can choose the wrong magnetic order, or give one to a crystal that really has none."], "caution": "Some of these results are doubtful; see the notes after them.", "values": {"filled_shells": {"Zn 3d": {"electrons_per_atom": 9.9, "centre_eV": -6.16, "lower_mark_eV": -7.1, "upper_mark_eV": -4.0}, "Fe 3d": {"electrons_per_atom": 6.2, "centre_eV": -3.4, "lower_mark_eV": -6.3, "upper_mark_eV": -0.3}, "O 2p": {"electrons_per_atom": 5.5, "centre_eV": -4.01, "lower_mark_eV": -6.3, "upper_mark_eV": -2.4}}, "shares_within_0.3_eV_of_the_valence_band_top_percent": {"Fe 3d": 87, "O 2p": 12, "the rest": 1}, "shares_within_0.3_eV_of_the_conduction_band_bottom_percent": {"O 2p": 8, "the rest": 92}, "shares_of_the_highest_filled_state_percent": {"Fe 3d": 85, "O 2p": 14, "the rest": 1}, "shares_of_the_lowest_empty_state_percent": {"O 2p": 4, "the rest": 95}}, "structure": {"cell": {"a": 4.229, "c": 8.487}, "sites": [["Mg", "1a", 0, 0, 0], ["Mg", "1c", 0.5, 0.5, 0], ["Mg", "4i", 0, 0.5, 0.249], ["Zn", "1b", 0, 0, 0.5], ["Fe", "1d", 0.5, 0.5, 0.5], ["O", "2e", 0, 0.5, 0.5], ["O", "2f", 0, 0.5, 0], ["O", "2g", 0, 0, 0.2482], ["O", "2h", 0.5, 0.5, 0.2439]], "relaxed_in": "r²SCAN+U (U = 2.5 eV on Fe)", "starting_structure": "a calculated one from the Materials Project"}, "ground_state": {"method": "r²SCAN+U", "program": "our DFT code", "energy_above_hull_meV_per_atom": 21, "magnetic_order": "antiferromagnetic"}, "notes_on_the_results": {"notes": ["The rest of the states lies in shells that aren't named, such as most elements' outer s, or in no orbital, as between the atoms. At the conduction-band bottom it is so large that the named shells are a poor description. Most metals' empty p shells aren't projected on, so their neighbours' counts and shares take in part of that weight.", "The remaining notes are on the crystal's structure and ground state.", "The lowest calculated mixture of competing phases rests on the fitted energy of Fe, with which that metal's compounds are usually off by 0.1 eV for each of its atoms, and seldom by over 0.3. Alloys and other metal-rich compounds of Fe are left out in r²SCAN+U, and one of them might lower the mixture.", "The electrons with a U may settle in several states, and this is the lowest that a search found in this cell."]}, "run_times": {"this_property": ["Our DFT code, r²SCAN+U single point with density of states (32 atoms, 5×5×5 k-mesh, 10×10×10 k-mesh for the density of states, spin-polarised): 94 s on 16 vCPUs (AMD EPYC)."]}}